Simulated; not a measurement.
{"step": "Ir(EtCp)(CO)2* → Ir(CO)2* + (EtCp)*", "covered_by": "O*, 12 in the cell, or 7.4 a nm²", "abbreviations": {"EtCp": "ethylcyclopentadienyl, C7H9"}, "face": "Ir(111)", "about": "Part of a network of reactions for the thermal atomic layer deposition of Ir on itself. The slab was cut from the crystal at rev-vdW-DF2's lattice (a = 3.859 Å), and is 11.1 Å thick, with its lowest 67% of atoms held. In rev-vdW-DF2's tests of this slab with Cl, CO and an adatom, a finer k-mesh than the energies' moved an energy of adsorption by up to 0.02 eV (1.0%), a wider cell (where the site was the same) by 0.05 eV (2.3%), and more held layers by 0.06 eV (2.9%), where the percentages are of those energies' mean size.", "method": "Plane-wave PAW DFT in our DFT code. rev-vdW-DF2 made the structures and vibrations, from starts that learned potentials proposed, and r²SCAN+rVV10, optB88-vdW and RPBE are single points on those structures. optB88-vdW is close kin to rev-vdW-DF2, so their agreement shows little. RPBE has no dispersion, so it binds large fragments too weakly, to the slab and to each other. A star marks what is adsorbed. Energies are electronic, with no zero-point energy unless they say so. PET-MAD ran with D3 dispersion. The slab is Ir150, with its lowest 100 atoms held, in a cell of 1.61 nm² by 30 Å, with a dipole correction. Its k-mesh is 2×2 shifted for structures and 3×3 shifted for energies, which are extrapolated from a Gaussian smearing of 0.2 eV. Each energy had a search for lower electronic states. rev-vdW-DF2's also tested for a magnet, and the other methods have spin only where it found one. In a bond or a structure the slab's atoms are marked (s) and the layer's (l), and z is from the slab's highest atom under the layer alone. Atoms count as bonded within 1.22 times the sum of their covalent radii plus 0.1 Å, and hollows of different stacking aren't told apart. Wavenumbers are with the slab held still, so by the reduced mass the stretch of a bond to one of its atoms is too low, by up to about half where that atom is much the lighter. The layer is held still too, so the stretch of a heavy atom's bond to one of its light atoms can be several times too low. The layer's copies are spectators, and whatever the equation names is added to them. Every structure has that same count, which stay whole on the slab but are arranged anew, and its energy is taken against the layer alone, as its own search arranged it, which needn't be the lowest way. What is added can squeeze the spectators into the rest of a small cell, which can cost more than on a wide face at this coverage. Only a metal atom that is added, bare or in a complex, may bond to spectators, and not if one of its ligands is their like. Any other bond to one counts as another species, and so as another step. Whether such a layer would form, or last at a process's temperature, isn't tested here. Each reactant and product is at its lowest found, in a cell of its own with the whole layer. But Ir(EtCp)(CO)2* was sought by landing the free molecule, so a lower form may lie behind a barrier. A path may pass through such a form, and the values still count from the given one.", "the_layer_alone_in_rev-vdW-DF2": {"copies_by_their_bonds": {"O to 3 Ir": 12}}, "search": "The learned potential PET-MAD began 32 scans, tried tops in 80 further arrangements of the spectators, and refined the lowest. DFT tried 3 of its lowest paths, and a lower one may exist. Moves between sites, of the spectators too, are taken to be faster than the step.", "known_errors": ["Against 15 barriers of small molecules on Ru, Rh, Ir and NiAl, derived from measurements (three are those of functionals that match molecular beams, one of them RPBE), the mean absolute error was 0.41 eV (46% of the mean size) in rev-vdW-DF2, 0.50 (55%) in r²SCAN+rVV10, 0.35 (39%) in optB88-vdW and 0.16 (18%) in RPBE. On average rev-vdW-DF2 put the 7 from the gas 0.56 eV (77%) too low, the 5 splittings on the surface 0.29 eV (31%) too low and the 3 recombinations 0.28 eV (22%) too high. In rev-vdW-DF2, 29 differences between them of over 0.2 eV (0.87 on average) were 58% off, and 86% had the right sign. So rev-vdW-DF2 missed our pass mark (0.2 eV and 25%, with differences under 50% off and 85% right in sign). RPBE met it. Trends between faces are barely tested. No measured case had a halogen, a precursor or a large ligand, or was on Mo or a silicide.", "In all 26 whole reactions that were checked against tabulated enthalpies (of metal halides, carbonyls and RuO₄), all four methods put the way from the gaseous precursor to the film too far uphill, by a mean 1.6 to 1.9 eV a molecule (47% to 57% of the mean size). Their spread doesn't show this error, and how it's shared among the steps is unknown.", "That check is of clean faces. Among spectators only two values were checked, water's binding among O on Ru and CO's barrier to burning among O on Rh (with 0.44 of a layer, against the measured 0.5), and the mean absolute error was 0.18 eV (20% of the mean size) in rev-vdW-DF2, 0.33 (37%) in r²SCAN+rVV10, 0.18 (21%) in optB88-vdW and 0.27 (30%) in RPBE. These are too few for a pass.", "A lower arrangement may exist. A fragment that is no step's reactant has seldom had such a start.", "Of 161 random states and tops on covered faces, a search twice as long from another seed found one lower by over 0.1 eV for 29 (18%), by 1.12 eV at most, and only a higher one for 25. It found one for 1 of the 2 that had none.", "In 14 random cases with no spin in the narrower cells, VASP's r²SCAN+rVV10 gave the saddles' heights over their two ends within 0.008 eV of this program's on average (1.0% of their mean size), and 0.04 eV at worst."], "outcome": "The top is a saddle that was converged on DFT's forces, with a negative curvature along its mode. DFT relaxations from its two sides gave the structures before and after it. Those could stop at 0.05 eV/Å, so either may be a shelf and no true minimum.", "top_above_the_reactants_eV": {"covered": {"rev-vdW-DF2": 0.44, "r²SCAN+rVV10": 0.43, "optB88-vdW": 0.38, "RPBE": 0.53, "range": "0.15 eV, 34% of their mean size (0.06 eV without RPBE)"}, "clean": {"rev-vdW-DF2": 0.39, "r²SCAN+rVV10": 0.41, "optB88-vdW": 0.43, "RPBE": 0.29}}, "top_above_the_free_molecule_eV": {"covered": {"rev-vdW-DF2": -1.58, "r²SCAN+rVV10": -2.19, "optB88-vdW": -1.53, "RPBE": 1.18, "range": "3.37 eV, 208% of their mean size (0.66 eV without RPBE)", "signs": "differ, but only by RPBE's"}, "clean": {"rev-vdW-DF2": -3.24, "r²SCAN+rVV10": -3.81, "optB88-vdW": -3.14, "RPBE": -0.79}}, "rise_of_the_top_from_the_clean_face_eV": {"rev-vdW-DF2": 1.67, "r²SCAN+rVV10": 1.61, "optB88-vdW": 1.61, "RPBE": 1.97, "range": "0.36 eV, 21% of their mean size (0.06 eV without RPBE)", "signs": "agree"}, "entrance": "PET-MAD pressed the molecule through the layer onto the slab and lifted it off in several ways, and DFT relaxed only the highest point of the lowest one or two, with the height of its centre held and springs that keep its bonds from stretching far, which can raise it. A point whose layer then moved by over 0.8 Å is passed over, so the easiest way in may be lower. It lay 2.9 Å from the slab, and at -0.78 eV against the free molecule in rev-vdW-DF2. So no clear barrier over the gas was seen, but the potential may hide one further in.", "rates": {"about": "By transition-state theory, at kT/h over the highest in free energy of the top and the two sides, with no tunnelling, diffusion or count of equivalent paths. Where two fragments meet, a constant is per site, and is to be multiplied by both coverages. The adsorbate's atoms vibrate harmonically on a rigid slab, with imaginary modes and those under 50 cm⁻¹ raised to that, which understates the entropy of what is loosely bound. They leave out the layer's own vibrations and the entropy of its arrangements. The products apart have no energy here, so no rise to them is counted.", "°C": [200, 300, 400], "forward": {"rev-vdW-DF2_zero_point_change_to_the_top_eV": -0.05, "rev-vdW-DF2_prefactor_over_the_top_at_300_°C_per_s": "2.1e+13", "log10_rate_constant_per_s": {"rev-vdW-DF2": [9.1, 9.9, 10.4], "r²SCAN+rVV10": [9.2, 9.9, 10.5], "optB88-vdW": [9.7, 10.4, 10.9], "RPBE": [8.1, 9.0, 9.7], "range": [1.6, 1.4, 1.2], "range_without_RPBE": [0.6, 0.5, 0.5]}}, "from_the_gas": {"about": "Of an ideal gas that is trapped at every collision, and then either leaves or takes this step, on 15 sites a nm². It assumes a free way to where the path begins, which may be a ready hole in the layer, so the real chance may be orders of magnitude lower.", "collisions_per_site_and_s_at_10_Pa": [4400.0, 4000.0, 3700.0], "log10_chance_per_collision_if_the_way_in_is_free": {"rev-vdW-DF2": [0.0, 0.0, 0.0], "r²SCAN+rVV10": [0.0, 0.0, 0.0], "optB88-vdW": [0.0, 0.0, 0.0], "RPBE": [-18.8, -16.5, -14.9], "range": [18.8, 16.5, 14.9], "range_without_RPBE": [0.0, 0.0, 0.0]}}}, "in_rev-vdW-DF2": {"apart": {"Ir(EtCp)(CO)2*": "Ir to 3 Ir; C to 1 Ir (×4)"}, "along_the_path": {"before": {"eV_against_the_top_on_the_structures_mesh": -0.38, "parting_Ir1–C16_Å": 2.17, "bonded": "Ir to 3 Ir; C to 1 Ir (×4)"}, "top": {"eV_against_the_top_on_the_structures_mesh": 0.0, "parting_Ir1–C16_Å": 2.57, "bonded": "Ir to 3 Ir; C to 1 Ir (×4)"}, "after": {"eV_against_the_top_on_the_structures_mesh": -0.27, "parting_Ir1–C16_Å": 2.96, "bonded": "Ir to 3 Ir; C to 1 Ir (×5)"}}, "at_the_top": {"bonds_to_the_slab_Å": {"Ir1–Ir(s)": [2.6, 2.66, 2.68], "C9–Ir(s)": [2.3], "C10–Ir(s)": [2.25], "C12–Ir(s)": [2.13], "C14–Ir(s)": [2.21]}, "own_bonds_Å": {"C2–C6": 1.54, "C6–C9": 1.5, "C9–C10": 1.44, "C10–C12": 1.48, "C12–C14": 1.51, "C9–C16": 1.47, "C14–C16": 1.44, "Ir1–C18": 1.9, "C18–O19": 1.15, "Ir1–C20": 1.88, "C20–O21": 1.15}, "bader_charge_e": 0.28, "bader_charges_e": {"Ir1": 0.42, "C2": 0.03, "C6": 0.06, "C9": -0.04, "C10": -0.09, "C12": -0.09, "C14": -0.09, "C16": -0.1, "C18": 0.98, "O19": -1.08, "C20": 0.97, "O21": -1.08}, "work_function_eV": {"the_layer_alone": 6.26, "with_it": 5.33}, "wavenumbers_cm-1": "163i 49 66 71 79 87 90 100 111 143 149 161 169 221 279 344 368 401 412 417 457 464 491 508 528 586 610 666 758 779 838 871 901 917 926 945 962 1005 1026 1029 1141 1176 1223 1234 1286 1292 1313 1357 1381 1432 1444 1450 1991 2036 2839 2944 2956 2995 3000 3019 3025 3068 3071", "to_the_nearest_spectators_Å": ["H8–O(l) 2.33", "H11–O(l) 2.66", "H13–O(l) 2.98"], "structure_Å": "Ir1 0.00 0.00 2.08; C2 0.16 3.57 4.60; H3 1.04 4.14 4.93; H4 0.30 2.53 4.91; H5 -0.72 3.97 5.13; C6 -0.05 3.70 3.08; H7 -0.23 4.75 2.82; H8 -0.95 3.14 2.78; C9 1.16 3.22 2.33; C10 2.28 4.08 2.06; H11 2.27 5.13 2.37; C12 3.54 3.31 1.94; H13 4.40 3.63 2.53; C14 3.10 1.87 2.07; H15 3.79 1.13 2.48; C16 1.72 1.87 2.47; H17 1.39 1.18 3.28; C18 0.35 -1.49 3.21; O19 0.56 -2.41 3.86; C20 -1.37 0.65 3.19; O21 -2.26 0.95 3.86; Ir(s) 1.27 -1.00 -0.03; Ir(s) -0.08 1.31 -0.16; Ir(s) -1.35 -1.00 -0.01; Ir(s) 1.26 3.72 0.09; Ir(s) 4.00 3.65 -0.11; Ir(s) 2.70 1.33 -0.04; O(l) -2.69 2.90 1.26; O(l) 2.61 7.51 1.25; O(l) 6.68 5.09 1.28"}}, "notes": ["In RPBE the reactant lies above the free molecule at this structure, so barriers and rates from that state mean little there."], "doubts": ["Some of these results are doubtful; see the notes after them."], "notes_on_the_results": {"doubts": ["Ir(EtCp)(CO)2* on the clean face has a ring that lies on the slab, and holds its Ir by only one carbon, so it's well on the way to splitting."]}, "run_times": ["a search for a fragment's layers with the learned potential PET-MAD (179 atoms): 2,130 s on 16 vCPUs (AMD EPYC).", "anneals by molecular dynamics, and relaxations with a learned potential, and not DFT (162 atoms): 146 s on one shared H100.", "relaxations with a learned potential, and not DFT (162 atoms): 1 s on one shared H100.", "rev-vdW-DF2 relaxation of a slab in our DFT code, 4 runs (162 atoms): 179 to 242 s each on 16 vCPUs (AMD EPYC).", "a run of our DFT code that needed more memory, 3 runs (162 to 183 atoms): 199 to 470 s each on 16 vCPUs (AMD EPYC, Intel Xeon).", "rev-vdW-DF2 single point on a slab in our DFT code, with a search for lower electronic states, 3 runs (162 to 183 atoms): 805 to 1,369 s each on 32 vCPUs (AMD EPYC, Intel Xeon).", "a search for a fragment's poses with the learned potential PET-MAD (171 atoms): 3,372 s on 16 vCPUs (AMD EPYC).", "a search for a step's saddles with the learned potential PET-MAD, 2 runs (171 to 183 atoms): 3,447 to 4,039 s each on 16 vCPUs (AMD EPYC).", "a search for a fragment's poses among spectators with the learned potential PET-MAD (183 atoms): 2,201 s on 16 vCPUs (Intel Xeon).", "rev-vdW-DF2 search for a saddle and its ends in our DFT code, with the learned potential PET-MAD choosing the steps (183 atoms): 4,777 s on 16 vCPUs (Intel Xeon).", "r²SCAN+rVV10 single point on a slab in our DFT code, with a search for lower electronic states, 2 runs (162 to 183 atoms): 582 to 823 s each on 16 vCPUs (AMD EPYC).", "optB88-vdW single point on a slab in our DFT code, with a search for lower electronic states, 2 runs (162 to 183 atoms): 315 to 357 s each on 16 vCPUs (AMD EPYC, Intel Xeon).", "RPBE single point on a slab in our DFT code, with a search for lower electronic states, 2 runs (162 to 183 atoms): 204 to 434 s each on 16 vCPUs (Intel Xeon).", "rev-vdW-DF2 single point on a slab in our DFT code, with a search for lower electronic states (162 atoms): 308 s on 16 vCPUs (Intel Xeon).", "rev-vdW-DF2 force constants of an adsorbate by finite differences in our DFT code, 4 runs (183 atoms): 2,114 to 4,075 s each on 16 vCPUs (AMD EPYC, Intel Xeon)."]}